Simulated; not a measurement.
{"formula": "Sm3TaO7", "space_group": "C222_1", "property": "Raman spectrum", "method": {"name": "harmonic modes at Γ, from force constants, Born charges and Raman tensors by perturbation theory in r²SCAN, with Placzek's formula for a powder's areas at 532 nm and 300 K, off resonance", "program": "Our DFT code, with our own scripts for the modes, their symmetries and their areas", "known_error": "In our tests on 40 insulators, half of 110 measured Raman lines were met within 1.4%, and nine in ten within 7%; the line of largest area was the one that is measured strongest in 8 of 10 crystals (whose spectra we took from memory), and no efficiency was set against a measured one."}, "notes": ["Strongest means of largest area. Widths aren't calculated, and a narrow line may stand taller.", "Only a few kinds of bond are examined in naming a mode's motion, so it may also stretch others.", "Polar modes are given at their transverse frequencies, with only the Raman area that is scattered within about 15 cm⁻¹ of those. Their longitudinal and oblique waves scatter at other frequencies, and are left out of the lines, the total and the shares.", "Our tests of these vibrations against measurement had no crystal with a partly filled 4f shell in the core.", "Stability away from Γ wasn't calculated.", "The values leave out spin–orbit coupling.", "The remaining notes are on the crystal's structure and ground state.", "Sm is calculated as trivalent, with its 4f electrons held in the core, so their moment and levels are left out. Its PAW file is pslibrary's, regenerated with an added f projector that was set by agreement with VASP.", "Sm's empty 4f level may really lie below the conduction band, and narrow the gap.", "The gap in r²SCAN is usually too narrow, unless a real 4f level lies inside it.", "With spin–orbit coupling a gap in r²SCAN is usually too narrow, so it needn't be nearer the real one than the gap without.", "The ground state's values with spin–orbit coupling are our DFT code's without it, plus the changes that VASP finds in r²SCAN, since our DFT code can't add it with our PAW files that hold 4f electrons in the core."], "caution": "Some of these results are doubtful; see the notes after them.", "structure": {"cell": {"a": 7.666, "b": 10.71, "c": 7.57}, "sites": [["Sm", "4a", 0.0338, 0, 0], ["Sm", "8c", 0.2325, 0.2687, 0.7588], ["Ta", "4a", 0.5016, 0, 0], ["O", "4b", 0, 0.1294, 0.25], ["O", "4b", 0, 0.5619, 0.25], ["O", "4b", 0, 0.8624, 0.25], ["O", "8c", 0.1758, 0.3733, 0.0412], ["O", "8c", 0.2013, 0.3787, 0.477]], "relaxed_in": "r²SCAN", "starting_structure": "a measured one from the Crystallography Open Database"}, "values": {"lines_allowed_by_symmetry": 63, "strongest_line_cm-1": 771, "strongest_line_percent_of_area": 17, "strongest_line_efficiency_1e-9_per_cm_per_sr": 100, "total_efficiency_1e-9_per_cm_per_sr": 610, "lines": [{"frequency_cm-1": 75, "symmetry": "B1", "area_percent_of_strongest": 7, "kinetic_energy_and_motion": "Sm 68%, O 19%"}, {"frequency_cm-1": 79, "symmetry": "A", "area_percent_of_strongest": 25, "kinetic_energy_and_motion": "Sm 91%"}, {"frequency_cm-1": 81, "symmetry": "B3", "area_percent_of_strongest": "<1", "kinetic_energy_and_motion": "Sm 88%"}, {"frequency_cm-1": 83, "symmetry": "B2", "area_percent_of_strongest": "<1", "kinetic_energy_and_motion": "Sm 66%, Ta 24%"}, {"frequency_cm-1": 89, "symmetry": "B1", "area_percent_of_strongest": 5, "kinetic_energy_and_motion": "Ta 50%, Sm 37%"}, {"frequency_cm-1": 93, "symmetry": "A", "area_percent_of_strongest": 34, "kinetic_energy_and_motion": "Sm 79%, Ta 18%"}, {"frequency_cm-1": 98, "symmetry": "B1", "area_percent_of_strongest": "<1", "kinetic_energy_and_motion": "Sm 88%"}, {"frequency_cm-1": 124, "symmetry": "B3", "area_percent_of_strongest": "<1", "kinetic_energy_and_motion": "Sm 84%"}, {"frequency_cm-1": 124, "symmetry": "B2", "area_percent_of_strongest": 1, "kinetic_energy_and_motion": "O 62%, Sm 35%"}, {"frequency_cm-1": 126, "symmetry": "B1", "area_percent_of_strongest": 2, "kinetic_energy_and_motion": "Sm 86%"}, {"frequency_cm-1": 132, "symmetry": "B1", "area_percent_of_strongest": 3, "kinetic_energy_and_motion": "Sm 76%, O 20%"}, {"frequency_cm-1": 132, "symmetry": "A", "area_percent_of_strongest": 13, "kinetic_energy_and_motion": "Sm 98%"}, {"frequency_cm-1": 141, "symmetry": "B1", "area_percent_of_strongest": 2, "kinetic_energy_and_motion": "Sm 46%, Ta 32%, O 22%"}, {"frequency_cm-1": 149, "symmetry": "A", "area_percent_of_strongest": 11, "kinetic_energy_and_motion": "Ta 55%, O 23%, Sm 21%"}, {"frequency_cm-1": 159, "symmetry": "B3", "area_percent_of_strongest": 5, "kinetic_energy_and_motion": "Sm 45%, Ta 28%, O 27%"}, {"frequency_cm-1": 161, "symmetry": "B1", "area_percent_of_strongest": 17, "kinetic_energy_and_motion": "Ta 45%, O 41%"}, {"frequency_cm-1": 169, "symmetry": "B2", "area_percent_of_strongest": 3, "kinetic_energy_and_motion": "Sm 88%"}, {"frequency_cm-1": 182, "symmetry": "B2", "area_percent_of_strongest": 1, "kinetic_energy_and_motion": "Sm 78%, O 20%"}, {"frequency_cm-1": 182, "symmetry": "B3", "area_percent_of_strongest": "<1", "kinetic_energy_and_motion": "Sm 95%"}, {"frequency_cm-1": 183, "symmetry": "A", "area_percent_of_strongest": 7, "kinetic_energy_and_motion": "Sm 92%"}, {"frequency_cm-1": 193, "symmetry": "B2", "area_percent_of_strongest": "<1", "kinetic_energy_and_motion": "Sm 61%, Ta 22%, O 17%"}, {"frequency_cm-1": 203, "symmetry": "B2", "area_percent_of_strongest": "<1", "kinetic_energy_and_motion": "Ta 73%, O 18%"}, {"frequency_cm-1": 233, "symmetry": "B2", "area_percent_of_strongest": "<1", "kinetic_energy_and_motion": "Sm 78%"}, {"frequency_cm-1": 236, "symmetry": "B1", "area_percent_of_strongest": 13, "kinetic_energy_and_motion": "O 94%"}, {"frequency_cm-1": 247, "symmetry": "B1", "area_percent_of_strongest": 5, "kinetic_energy_and_motion": "O 91%"}, {"frequency_cm-1": 258, "symmetry": "B3", "area_percent_of_strongest": 3, "kinetic_energy_and_motion": "O 88%"}, {"frequency_cm-1": 274, "symmetry": "A", "area_percent_of_strongest": 21, "kinetic_energy_and_motion": "O 92%"}, {"frequency_cm-1": 279, "symmetry": "B2", "area_percent_of_strongest": 5, "kinetic_energy_and_motion": "O 93%"}, {"frequency_cm-1": 283, "symmetry": "B1", "area_percent_of_strongest": 18, "kinetic_energy_and_motion": "O 96%"}, {"frequency_cm-1": 289, "symmetry": "B2", "area_percent_of_strongest": 5, "kinetic_energy_and_motion": "O 87%"}, {"frequency_cm-1": 294, "symmetry": "A", "area_percent_of_strongest": 26, "kinetic_energy_and_motion": "O 86%"}, {"frequency_cm-1": 294, "symmetry": "B1", "area_percent_of_strongest": "<1", "kinetic_energy_and_motion": "O 95%"}, {"frequency_cm-1": 309, "symmetry": "A", "area_percent_of_strongest": 13, "kinetic_energy_and_motion": "O 90%"}, {"frequency_cm-1": 312, "symmetry": "B3", "area_percent_of_strongest": 3, "kinetic_energy_and_motion": "O 87%"}, {"frequency_cm-1": 319, "symmetry": "B3", "area_percent_of_strongest": 2, "kinetic_energy_and_motion": "O 86%"}, {"frequency_cm-1": 330, "symmetry": "A", "area_percent_of_strongest": 8, "kinetic_energy_and_motion": "O 92%"}, {"frequency_cm-1": 339, "symmetry": "B3", "area_percent_of_strongest": 3, "kinetic_energy_and_motion": "O 94%"}, {"frequency_cm-1": 346, "symmetry": "B1", "area_percent_of_strongest": "<1", "kinetic_energy_and_motion": "O 95%"}, {"frequency_cm-1": 358, "symmetry": "B2", "area_percent_of_strongest": 1, "kinetic_energy_and_motion": "O 68%, Ta 29%"}, {"frequency_cm-1": 368, "symmetry": "B3", "area_percent_of_strongest": 96, "kinetic_energy_and_motion": "O 99%"}, {"frequency_cm-1": 377, "symmetry": "B2", "area_percent_of_strongest": 21, "kinetic_energy_and_motion": "O 98%"}, {"frequency_cm-1": 388, "symmetry": "B3", "area_percent_of_strongest": 20, "kinetic_energy_and_motion": "O 99%"}, {"frequency_cm-1": 394, "symmetry": "B1", "area_percent_of_strongest": 3, "kinetic_energy_and_motion": "O 97%"}, {"frequency_cm-1": 399, "symmetry": "B2", "area_percent_of_strongest": "<1", "kinetic_energy_and_motion": "O 96%"}, {"frequency_cm-1": 413, "symmetry": "A", "area_percent_of_strongest": 38, "kinetic_energy_and_motion": "O 99%"}, {"frequency_cm-1": 419, "symmetry": "B3", "area_percent_of_strongest": "<1", "kinetic_energy_and_motion": "O 93%"}, {"frequency_cm-1": 436, "symmetry": "A", "area_percent_of_strongest": 6, "kinetic_energy_and_motion": "O 100%"}, {"frequency_cm-1": 448, "symmetry": "B1", "area_percent_of_strongest": "<1", "kinetic_energy_and_motion": "O 98%"}, {"frequency_cm-1": 461, "symmetry": "B2", "area_percent_of_strongest": 3, "kinetic_energy_and_motion": "O 98%"}, {"frequency_cm-1": 472, "symmetry": "B1", "area_percent_of_strongest": 3, "kinetic_energy_and_motion": "O 99%"}, {"frequency_cm-1": 484, "symmetry": "B3", "area_percent_of_strongest": 2, "kinetic_energy_and_motion": "O 99%"}, {"frequency_cm-1": 498, "symmetry": "B3", "area_percent_of_strongest": 3, "kinetic_energy_and_motion": "O 98%"}, {"frequency_cm-1": 501, "symmetry": "B1", "area_percent_of_strongest": 7, "kinetic_energy_and_motion": "O 98%"}, {"frequency_cm-1": 528, "symmetry": "A", "area_percent_of_strongest": 16, "kinetic_energy_and_motion": "O 99%"}, {"frequency_cm-1": 540, "symmetry": "A", "area_percent_of_strongest": 12, "kinetic_energy_and_motion": "O 99%"}, {"frequency_cm-1": 555, "symmetry": "B2", "area_percent_of_strongest": 1, "kinetic_energy_and_motion": "O 97%"}, {"frequency_cm-1": 587, "symmetry": "B3", "area_percent_of_strongest": "<1", "kinetic_energy_and_motion": "O 99%"}, {"frequency_cm-1": 630, "symmetry": "B2", "area_percent_of_strongest": "<1", "kinetic_energy_and_motion": "O 98%; stretches Ta–O"}, {"frequency_cm-1": 633, "symmetry": "B1", "area_percent_of_strongest": "<1", "kinetic_energy_and_motion": "O 99%; stretches Ta–O"}, {"frequency_cm-1": 650, "symmetry": "B3", "area_percent_of_strongest": "<1", "kinetic_energy_and_motion": "O 99%; stretches Ta–O"}, {"frequency_cm-1": 687, "symmetry": "B1", "area_percent_of_strongest": 2, "kinetic_energy_and_motion": "O 99%; stretches Ta–O"}, {"frequency_cm-1": 771, "symmetry": "A", "area_percent_of_strongest": 100, "kinetic_energy_and_motion": "O 100%; stretches Ta–O"}, {"frequency_cm-1": 861, "symmetry": "B3", "area_percent_of_strongest": "<1", "kinetic_energy_and_motion": "O 100%; stretches Ta–O"}], "optical_modes_by_where_symmetry_allows_them": {"Raman": "14A", "Raman and infrared": "18B1 + 15B2 + 16B3"}, "mean_electronic_permittivity": 4.31}, "ground_state": {"method": "r²SCAN", "program": "our DFT code", "energy_above_hull_meV_per_atom": 0, "magnetic_order_without_4f_moments": "none"}, "notes_on_the_results": {"notes": ["The line at 368 cm⁻¹ is 96% as strong as the strongest, so a small error could make them change places.", "In the vibration at 771 cm⁻¹, with the largest move of an atom taken as 0.1 Å, the first-order changes of length include +0.01 to +0.10 Å for Ta–O (1.93 to 2.03 Å long, and changing most at 1.93) and −0.08 to 0.00 Å for Sm–O (2.27 to 2.54 Å long, and changing most at 2.35).", "For the three strongest lines, the sites with at least 15% of the kinetic energy are: O4 (67%) and O5 (32%) in the A line at 771 cm⁻¹; O4 (48%), O5 (33%) and O3 (16%) in the B3 line at 368 cm⁻¹; O5 (69%) in the A line at 413 cm⁻¹. An element's sites are numbered in the structure's order.", "The remaining notes are on the crystal's structure and ground state.", "The ground state's band edges weren't searched for again with spin–orbit coupling, so its gap with that may be too wide."]}, "run_times": {"this_property": ["Our DFT code, r²SCAN DFPT Γ-point phonons, permittivity and Born charges with their ground state (22 atoms, 36 k-points, 144-point k-mesh for the field's response in a reduced basis): 12 min on 16 vCPUs (AMD EPYC).", "Our DFT code, r²SCAN DFPT Raman tensors and χ⁽²⁾ with their ground state (22 atoms, 18 k-points, 144-point k-mesh for the field's response in a reduced basis): 19 min on 16 vCPUs (AMD EPYC).", "Together these used 8.3 vCPU-hours."]}}